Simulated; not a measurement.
{"formula": "CoAs2", "space_group": "P2_1/c", "property": "surface energy and band edges", "of": {"face": "(1 0 0)", "termination": "As, with Co at 0.38 Å beneath it as cut"}, "method": {"name": "r²SCAN on a slab, with HSE06 for the band edges that are marked so", "program": "dft", "known_error": "In our tests on ten faces, ionisation energies were on average 0.4 eV off in HSE06 and 0.8 in r²SCAN, and up to 1.1 and 1.7 too low (MgO), and seven faces' affinities 0.3 and 0.4 eV off on average, and up to 0.9 and 1.2; the surface energy is untested."}, "notes": ["The slab has no spin, so any moment that Co would take up at the face is left out.", "The band edges given are the crystal's own.", "The surface stress is rough: in our test on one face of a metal, it went from 0.8 to 1.9 N/m with the mesh and the thickness.", "The cut breaks 11.5 Co–As (2.31 Å) and 5.8 Co–Co (2.79 Å) bonds per nm², for the two new faces together.", "The slab is bare and stoichiometric. A learned potential (PET-OMat) chose its cut and starting positions, from which r²SCAN relaxed it, with its middle held. A reconstruction may have been missed."], "caution": "Some of these results are doubtful; see the notes after them.", "structure": {"cell": {"a": 5.886, "b": 5.847, "c": 5.937, "beta": 115.78}, "sites": [["Co", "4e", 0.2286, 0.0012, 0.2157], ["As", "4e", 0.1571, 0.1344, 0.8259], ["As", "4e", 0.3459, 0.6324, 0.1335]], "relaxed_in": "r²SCAN", "starting_structure": "a measured one from the Crystallography Open Database", "slab": {"atoms": 36, "thickness_A": 15.9, "surface_cell": {"a": 5.85, "b": 5.94, "gamma": 90.0}}}, "values": {"surface_energy_J_per_m2": 1.17, "ionisation_energy_eV": 5.24, "electron_affinity_eV": 5.01, "ionisation_energy_hse06_eV": 5.36, "electron_affinity_hse06_eV": 5.08, "work_function_eV": 5.01, "gap_at_face_eV": 0.0, "tensile_surface_stress_averaged_over_directions_N_per_m": -0.3, "outer_atoms_move_out_from_slab_middle_A": {"As": -0.19}}, "ground_state": {"method": "r²SCAN", "program": "dft", "energy_above_hull_meV_per_atom": 0, "magnetic_order": "none"}, "notes_on_the_results": {"notes": ["The face has states of its own at the Fermi level. Moments or a larger reconstruction could open a gap and lower the energy.", "The band edges in HSE06 rest on its gap for the crystal, of 0.28 eV. If this gap lies between the filled and the empty d levels of Co, HSE06 may overstate it, since in pyrite it sets such levels over 1 eV farther apart than GW does (Zhang and Jiang, 2021, Front. Chem. 9, 747972).", "HSE06 was run on a mesh that is coarse for a slab with no gap, so its band edges are less sure.", "The surface stress isn't converged with thickness: a thinner slab gives 0.7 N/m.", "Another cut of this face gives 1.1 J/m².", "The remaining notes are on the crystal's structure and ground state.", "In r²SCAN, a gap as narrow as this crystal's is often half the real one, or less."]}, "run_times": {"this_property": ["The learned potential PET-OMat, first guess at the structure, which DFT may not use (12 atoms): 10 s on 4 vCPUs (AMD EPYC).", "The learned potential PET-OMat, screening and relaxations of candidate slabs, 3 runs (at most 128 atoms): from 65 s (1 face) to 3.5 min (14 faces) on 16 vCPUs, summing to 5.7 min.", "r²SCAN relaxation in a fixed cell, 4 runs (24 atoms, cell with vacuum): from 59 s (16 k-points, 6 steps) to 2.1 min (49 k-points, 9 steps) on 4 vCPUs, summing to 5.6 min.", "r²SCAN relaxation in a fixed cell, 4 runs (36 atoms, cell with vacuum): from 53 s (49 k-points, 6 steps) to 1.9 min (49 k-points, 7 steps) on 16 vCPUs (Intel Xeon), summing to 5.5 min.", "r²SCAN single point, 5 runs (24 atoms, cell with vacuum): from 28 s (9 k-points) to 2.1 min (100 k-points) on 4 vCPUs, summing to 5.7 min.", "r²SCAN single point, 5 runs (cell with vacuum): from 21 s (24 atoms, 16 k-points) to 2.0 min (36 atoms, 100 k-points) on 16 vCPUs (Intel Xeon), summing to 6.1 min.", "r²SCAN single point (12 atoms, 1,300 k-points): 4 s on one H100 GPU.", "r²SCAN single point, 4 runs: from 19 s (12 atoms, 150 k-points) to 2.6 min (24 atoms, 100 k-points, cell with vacuum) on 4 vCPUs, summing to 5.6 min.", "HSE06 single point with band energies (12 atoms, 96 k-points, bands at 7 k-points): 51 s on 16 vCPUs (Intel Xeon).", "HSE06 single point with band energies (12 atoms, 96 k-points, bands at 5 k-points): 41 s on 16 vCPUs (AMD EPYC).", "r²SCAN single point with band energies, 2 runs (12 atoms, bands at 1 k-point): 11 s (96 k-points) and 12 s (5×5×5 k-mesh) on 4 vCPUs (Intel Xeon).", "r²SCAN single point with band energies (36 atoms, 25 k-points, bands at 38 k-points, cell with vacuum): 3.0 min on 16 vCPUs (Intel Xeon).", "HSE06 single point, 4 runs (24 atoms, cell with vacuum): from 87 s (9 k-points) to 3.2 min (16 k-points) on 16 vCPUs (Intel Xeon), summing to 9.2 min.", "r²SCAN relaxation in a fixed cell, 2 runs (24 atoms, cell with vacuum): 4 s (16 k-points, 5 steps) and 4 s (49 k-points, 6 steps) on one H100 GPU.", "r²SCAN relaxation in a fixed cell (24 atoms, 16 k-points, cell with vacuum, 5 steps): 55 s on 4 vCPUs (AMD EPYC 9R45).", "Together these used 9.5 vCPU-hours and 12 s of an H100.", "These runs were for 4 cuts of its faces together."]}}